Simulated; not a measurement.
{"formula": "MgTiO3", "space_group": "R3c", "property": "shifts of the vibrations at Γ with pressure", "method": {"name": "harmonic modes at Γ, from force constants by perturbation theory in r²SCAN, in cells with 2% less and more volume, with the shape and atoms relaxed", "program": "The DFT code, with our own scripts for the modes and their slopes", "known_error": "In our tests on 14 insulators without moments, half of 62 measured slopes, all under 10 cm⁻¹ per GPa, were met within 0.4, and nine in ten within 1.1."}, "notes": ["A Grüneisen parameter is −d ln ν/d ln V, and a slope is that times the frequency over the bulk modulus, both at zero pressure and 0 K.", "Polar modes are taken at their transverse frequencies.", "In our tests, two codes' Grüneisen parameters differed by up to 0.15 for lines above 170 cm⁻¹, and mostly by up to 0.4 for those from 90 to 150, and none under 90 was compared.", "The remaining notes are on the crystal's structure and ground state.", "In a wide-gap oxide of Ti, V, Nb, Ta, Mo or W, the gap in r²SCAN is typically 0 to 15% below the measured edge of absorption, by our tests."], "caution": "The crystal's structure or ground state is in some doubt; see the notes after the results.", "values": {"highest_mode_slope_cm-1_per_GPa": 3.5, "highest_mode_gruneisen_parameter": 0.76, "least_gruneisen_parameter_of_modes_from_50_cm-1": 0.45, "modes": [{"frequency_cm-1": 250, "symmetry": "E", "allowed_in": "Raman and infrared", "gruneisen_parameter": 1.37, "slope_cm-1_per_GPa": 1.9, "kinetic_energy_and_motion": "O 68%, Ti 27%"}, {"frequency_cm-1": 253, "symmetry": "A2", "allowed_in": "neither Raman nor infrared", "gruneisen_parameter": 1.43, "slope_cm-1_per_GPa": 2.1, "kinetic_energy_and_motion": "Mg 61%, Ti 36%"}, {"frequency_cm-1": 286, "symmetry": "E", "allowed_in": "Raman and infrared", "gruneisen_parameter": 2.3, "slope_cm-1_per_GPa": 3.8, "kinetic_energy_and_motion": "Ti 47%, O 31%, Mg 21%"}, {"frequency_cm-1": 301, "symmetry": "A1", "allowed_in": "Raman and infrared", "gruneisen_parameter": 0.54, "slope_cm-1_per_GPa": 0.9, "kinetic_energy_and_motion": "O 61%, Ti 39%; stretches Ti–O"}, {"frequency_cm-1": 308, "symmetry": "A1", "allowed_in": "Raman and infrared", "gruneisen_parameter": 1.05, "slope_cm-1_per_GPa": 1.9, "kinetic_energy_and_motion": "Mg 71%, Ti 16%"}, {"frequency_cm-1": 320, "symmetry": "E", "allowed_in": "Raman and infrared", "gruneisen_parameter": 1.05, "slope_cm-1_per_GPa": 1.9, "kinetic_energy_and_motion": "O 75%"}, {"frequency_cm-1": 333, "symmetry": "E", "allowed_in": "Raman and infrared", "gruneisen_parameter": 0.88, "slope_cm-1_per_GPa": 1.7, "kinetic_energy_and_motion": "Mg 43%, O 37%, Ti 20%"}, {"frequency_cm-1": 365, "symmetry": "E", "allowed_in": "Raman and infrared", "gruneisen_parameter": 1.33, "slope_cm-1_per_GPa": 2.8, "kinetic_energy_and_motion": "Mg 50%, O 39%"}, {"frequency_cm-1": 392, "symmetry": "A2", "allowed_in": "neither Raman nor infrared", "gruneisen_parameter": 1.08, "slope_cm-1_per_GPa": 2.4, "kinetic_energy_and_motion": "O 85%"}, {"frequency_cm-1": 409, "symmetry": "E", "allowed_in": "Raman and infrared", "gruneisen_parameter": 2.37, "slope_cm-1_per_GPa": 5.5, "kinetic_energy_and_motion": "O 60%, Mg 38%"}, {"frequency_cm-1": 441, "symmetry": "A2", "allowed_in": "neither Raman nor infrared", "gruneisen_parameter": 1.41, "slope_cm-1_per_GPa": 3.6, "kinetic_energy_and_motion": "Ti 55%, Mg 27%, O 17%; stretches Ti–O"}, {"frequency_cm-1": 449, "symmetry": "A1", "allowed_in": "Raman and infrared", "gruneisen_parameter": 2.06, "slope_cm-1_per_GPa": 5.3, "kinetic_energy_and_motion": "O 90%"}, {"frequency_cm-1": 461, "symmetry": "E", "allowed_in": "Raman and infrared", "gruneisen_parameter": 1.35, "slope_cm-1_per_GPa": 3.5, "kinetic_energy_and_motion": "O 86%"}, {"frequency_cm-1": 521, "symmetry": "A2", "allowed_in": "neither Raman nor infrared", "gruneisen_parameter": 1.25, "slope_cm-1_per_GPa": 3.7, "kinetic_energy_and_motion": "O 98%"}, {"frequency_cm-1": 590, "symmetry": "E", "allowed_in": "Raman and infrared", "gruneisen_parameter": 1.3, "slope_cm-1_per_GPa": 4.4, "kinetic_energy_and_motion": "O 95%; stretches Ti–O"}, {"frequency_cm-1": 600, "symmetry": "A1", "allowed_in": "Raman and infrared", "gruneisen_parameter": 0.45, "slope_cm-1_per_GPa": 1.5, "kinetic_energy_and_motion": "O 96%; stretches Ti–O"}, {"frequency_cm-1": 628, "symmetry": "E", "allowed_in": "Raman and infrared", "gruneisen_parameter": 0.85, "slope_cm-1_per_GPa": 3.0, "kinetic_energy_and_motion": "O 69%, Ti 30%; stretches Ti–O"}, {"frequency_cm-1": 797, "symmetry": "A2", "allowed_in": "neither Raman nor infrared", "gruneisen_parameter": 0.76, "slope_cm-1_per_GPa": 3.5, "kinetic_energy_and_motion": "O 96%; stretches Ti–O"}], "bulk_modulus_GPa": 175, "percent_change_of_axes_for_1_percent_of_volume": {"a": 0.29, "c": 0.42}}, "measured": ["Measured on MgTiO3 (R-3): bulk modulus 161 GPa (single crystal, high-pressure single-crystal X-ray diffraction)."], "structure": {"cell": {"a": 5.069, "c": 13.74}, "sites": [["Mg", "6a", 0, 0, 0], ["Ti", "6a", 0, 0, 0.2141], ["O", "18b", 0.0426, 0.3465, 0.2735]], "relaxed_in": "r²SCAN", "starting_structure": "a calculated one from the Materials Cloud three-dimensional crystals database, as copied in the data set Massive Atomic Diversity"}, "ground_state": {"method": "r²SCAN", "program": "dft", "energy_above_hull_meV_per_atom": 21, "magnetic_order": "none"}, "notes_on_the_results": {"notes": ["A separate calculation of its harmonic spectrum, by frozen waves, found no imaginary mode at its own wavevectors.", "The remaining notes are on the crystal's structure and ground state.", "The crystal lies 21 meV per atom above another structure of this formula, a measured one (COD 9003758) in space group R-3."]}, "run_times": {"this_property": ["r²SCAN relaxation in a fixed cell, 5 runs (10 atoms, 432 k-points): from 4 s (2 steps) to 11 s (4 steps) on 16 vCPUs (AMD EPYC), summing to 36 s.", "r²SCAN DFPT Γ-point phonons with their ground state, 3 runs (10 atoms, 108 k-points): 12 to 14 s each on 16 vCPUs (AMD EPYC), summing to 40 s.", "Together these used 20 vCPU-minutes."]}}